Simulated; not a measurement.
{"fragment": "Mo(C6H6)", "formula": "MoC6H6", "abbreviations": {"C6H6": "benzene, C6H6"}, "face": "β-Mo₂N(001)", "about": "Part of a network of reactions for the thermal atomic layer deposition of Mo2N on itself. The slab was cut from the crystal at rev-vdW-DF2's lattice (a = 4.244, c = 7.987 Å), and is 10.3 Å thick, with its lowest 67% of atoms held and Mo and N outermost. In rev-vdW-DF2 it had the lowest surface energy of 12 endings with the film's own formula, of 8 low-index faces that aren't polar, each in its smallest cell. In rev-vdW-DF2's tests of this slab with Cl, CO and an adatom, a finer k-mesh than the energies' moved an energy of adsorption by up to 0.03 eV (1.3%), a wider cell (where the site was the same) by 0.01 eV (0.4%), and more held layers by 0.01 eV (0.6%), where the percentages are of those energies' mean size. In rev-vdW-DF2 3.5% of the bulk crystal's phonon modes are imaginary, down to 125i cm⁻¹, so it may distort, though this slab didn't. By that functional's static energies this ending would take up more N wherever the film is stable, so a lone fragment here binds to a face that would probably be partly covered. Vibrations are taken on a rigid slab, so by the reduced mass the stretch of a bond to one of its N, other than H's, can be a quarter or more too low. The film is taken to be this form of the crystal, though it may grow in another, or be amorphous.", "method": "Plane-wave PAW DFT. rev-vdW-DF2 made the structures and vibrations, from starts that learned potentials proposed, and r²SCAN+rVV10, optB88-vdW and RPBE are single points on those structures. optB88-vdW is close kin to rev-vdW-DF2, so their agreement shows little, and RPBE has no dispersion, so it binds large fragments too weakly. A star marks what is adsorbed. Each fragment is alone in its cell on a clean face, where a film that grows is crowded and rough. Energies are electronic, with no zero-point energy unless they say so. The slab is Mo72N36, with its lowest 72 atoms held, in a cell of 1.08 nm² by 27.5 Å, with a dipole correction. Its k-mesh is 2×2 shifted for structures and 3×3 shifted for energies, which are extrapolated from a Gaussian smearing of 0.2 eV. Each energy had a search for lower electronic states. rev-vdW-DF2's also tested for a magnet, and the other methods have spin only where it found one. Free molecules and solids were relaxed in rev-vdW-DF2 too, in cells and meshes of their own, and each method has one cutoff for them and the slab. Atoms count as bonded within 1.22 times the sum of their covalent radii plus 0.1 Å, and hollows of different stacking aren't told apart. Wavenumbers are with the slab held still, so by the reduced mass the stretch of a bond to one of its atoms is too low, by up to about half where that atom is much the lighter.", "search": "The learned potential PET-MAD relaxed 112 starts, which were made by docking it at random sites. It then tried 96 changes to the lowest. Another learned potential relaxed 144 more starts. DFT relaxed 5 of the proposed structures.", "known_errors": ["Against 9 binding energies of H, O and small molecules on Ru, Rh and Ir, derived from measurements, the mean absolute error was 0.33 eV (29% of the mean size) in rev-vdW-DF2, 0.49 (43%) in r²SCAN+rVV10, 0.33 (29%) in optB88-vdW and 0.29 (25%) in RPBE. In rev-vdW-DF2, all of them were too strong. RPBE's error is mostly that of NH₃ and two alkanes, which it binds too weakly or not at all. In rev-vdW-DF2, 7 differences between them of over 0.2 eV (0.61 on average) were 25% off, and 100% had the right sign. So rev-vdW-DF2 missed our pass mark (0.2 eV and 25%, with differences under 50% off and 85% right in sign). Trends between faces are barely tested. No measured case had a halogen, a precursor or a large ligand, or was on Mo or a compound.", "In all 26 whole reactions that were checked against tabulated enthalpies (of metal halides, carbonyls and RuO₄), all four methods put the way from the gaseous precursor to the film too far uphill, by a mean 1.6 to 1.9 eV a molecule (47% to 57% of the mean size). Their spread doesn't show this error, and how it's shared among the steps is unknown.", "A random 75 early fragments were searched again, about three times as hard and from another seed. In rev-vdW-DF2 that found a state over 0.1 eV lower (3% of a mean formation energy) in 6 of them, by at most 0.8 eV. The larger ones among them had had about 50 to 65 starts on PET-MAD, where later ones have 112."], "first_starts_that_became_something_else_on_PET-MAD": {"Mo(cyclo[CCHCHCHCHCH])* + H*": 2}, "formation_energy_eV": {"reaction": "Mo(solid) + 6 CH4(g) → Mo(C6H6)* + 9 H2(g)", "rev-vdW-DF2": 6.02, "r²SCAN+rVV10": 6.8, "optB88-vdW": 5.94, "RPBE": 7.83, "range": "1.89 eV, 28% of their mean size (0.86 eV without RPBE)", "signs": "agree"}, "in_rev-vdW-DF2": {"bonded": "Mo to 4 Mo", "bonds_to_the_slab_Å": {"Mo1–Mo(s)": [2.48, 2.7, 2.7, 2.88]}, "own_bonds_Å": {"Mo1–C2": 2.32, "Mo1–C4": 2.33, "C2–C4": 1.43, "Mo1–C6": 2.35, "C4–C6": 1.43, "Mo1–C8": 2.32, "C6–C8": 1.43, "Mo1–C10": 2.32, "C8–C10": 1.43, "Mo1–C12": 2.34, "C2–C12": 1.42, "C10–C12": 1.42}, "bader_charge_e": 0.05, "bader_charges_e": {"Mo1": 0.5, "C2": -0.12, "C4": -0.12, "C6": -0.14, "C8": -0.12, "C10": -0.12, "C12": -0.11}, "work_function_eV": {"clean": 4.15, "with_it": 3.83}, "d_band_centre_of_the_bonded_atoms_when_clean_eV": -0.3, "largest_move_of_a_slab_atom_Å": 0.13, "wavenumbers_cm-1": "39 46 58 89 128 130 288 314 317 385 387 582 584 585 733 790 795 842 845 890 944 976 986 991 1107 1114 1126 1302 1364 1404 1408 1447 1460 3029 3098 3100 3106 3110 3119", "poses_and_their_eV_above_it_on_the_structures_mesh": [["Mo to 4 Mo", 0.0], ["Mo to 4 Mo and 1 N", 0.15]], "structure_Å": "Mo1 0.00 0.00 1.42; C2 -0.81 0.91 3.40; H3 -1.14 1.95 3.53; C4 -1.75 -0.07 2.96; H5 -2.79 0.20 2.79; C6 -1.32 -1.41 2.75; H7 -2.04 -2.19 2.47; C8 0.06 -1.76 2.93; H9 0.39 -2.78 2.76; C10 0.98 -0.76 3.37; H11 2.04 -1.02 3.48; C12 0.54 0.56 3.62; H13 1.26 1.32 3.92; Mo(s) 1.32 1.30 -0.22; Mo(s) -1.65 -1.64 -0.28; Mo(s) 1.32 -1.68 -0.24; Mo(s) -1.68 1.32 -0.24"}, "run_times": ["a search for a fragment's poses with the learned potential PET-MAD (121 atoms): 1,018 s on 16 vCPUs (AMD EPYC).", "relaxations with a learned potential, and not DFT (121 atoms): 27 s on one shared H100.", "rev-vdW-DF2 relaxation of a slab, 6 runs (108 to 121 atoms): 56 to 932 s each on 16 vCPUs (AMD EPYC, Intel Xeon).", "rev-vdW-DF2 single point on a slab, with a search for lower electronic states, 3 runs (108 to 121 atoms): 31 to 1,487 s each on 16 vCPUs (AMD EPYC, Intel Xeon).", "r²SCAN+rVV10 single point on a slab, with a search for lower electronic states, 2 runs (108 to 121 atoms): 225 to 227 s each on 16 vCPUs (AMD EPYC).", "optB88-vdW single point on a slab, with a search for lower electronic states, 2 runs (108 to 121 atoms): 95 to 189 s each on 16 vCPUs (Intel Xeon).", "RPBE single point on a slab, with a search for lower electronic states, 2 runs (108 to 121 atoms): 82 to 122 s each on 16 vCPUs (AMD EPYC, Intel Xeon).", "rev-vdW-DF2 force constants of an adsorbate by finite differences in the DFT code, 3 runs (121 atoms): 635 to 781 s each on 16 vCPUs (AMD EPYC, Intel Xeon)."]}